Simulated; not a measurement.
{"formula": "AgCu5F12", "space_group": "P-1", "property": "relaxed structure and formation energy", "method": {"name": "r²SCAN+U (U = 3 eV on Cu)", "program": "dft", "known_error": "On oxides, oxysalts and halides of mono- and divalent Cu in our tests, each left out of the fit of its elements' energies, it missed measured formation enthalpies by 0.02 eV per atom on average. Its competing phases and elements may have used one too. Put on one zero, their energies agreed within 0.13 meV per atom in nine of ten, but about one magnetic run in fifty ended in another state."}, "notes": ["A learned potential took the relaxation's first steps, and DFT finished it. No distortion of lower symmetry was looked for, except any that an order of spins or orbitals brings, so the crystal may be unstable against one.", "The hull is built from a list of measured and predicted phases of these elements, in the same method. Most of those were relaxed by a learned potential and then loosely by DFT, which in a few left the potential's cell as it was.", "The energies of the metals with a U, and of O₂, F₂ and Cl₂, each have a shift that is fitted to measured formation enthalpies.", "A label such as Cu1 counts that element's sites, in the structure's order.", "The formation energy is relative to fcc Ag, Cu's fitted energy and F₂'s fitted energy.", "Our list of phases has no other structure of this formula, so none was compared.", "r²SCAN+U can choose the wrong magnetic order, or give one to a crystal that really has none.", "Where Cu is beyond divalent, the gap and the moments can be false: r²SCAN with a U gave both to LaCuO₃, whose films are paramagnetic metals (Wang et al., arXiv:2504.07369, 2025)."], "caution": "Some of these results are doubtful; see the notes after them.", "values": {"formation_energy_eV_per_atom": -1.78, "energy_above_hull_meV_per_atom": 9, "band_gap_eV": 1.25, "density_g_per_cm3": 5.03, "volume_Å3_per_atom": 11.99, "magnetic_order": "antiferromagnetic", "kind_of_order_is_decided_in_this_method": true, "net_moment_μB_per_formula_unit": 0.0, "dimensions_of_bonding": 3, "is_polar": false, "nearest_neighbours_Å": {"Cu–F": 1.89, "Ag–F": 2.07}, "neighbours": {"Ag": "6 F (2 at 2.07, 2 at 2.13 and 2 at 2.48 Å) [AgF₆ octahedron, uneven bonds, angles 73 to 107°]", "Cu1, Cu2 and Cu3": "6 F (4 at 1.89 to 1.93 and 2 at 2.29 to 2.44 Å) [CuF₆ octahedron, uneven bonds, angles 68 to 108°]", "F1, F4 and F5": "3 Cu (2 at 1.92 to 1.93 and 1 at 2.29 to 2.33 Å, the nearest two 131° apart)", "F2": "2 Cu at 1.90 and 1.92 Å (133° apart) and 1 Ag at 2.48 Å", "F3 and F6": "2 Cu (1 at 1.89 to 1.93 and 1 at 2.29 to 2.44 Å) and 1 Ag at 2.07 to 2.13 Å"}, "shortest_distances_of_other_pairs_Å": {"Cu–Cu": 3.26, "Ag–Cu": 3.47}, "lowest_mixture_of_other_formulas": [{"formula": "CuF2", "space_group": "P2_1/c", "share_of_atoms": 0.833, "formation_energy_eV_per_atom": -1.878, "structure_is_from": "the Materials Project"}, {"formula": "AgF2", "space_group": "Pbca", "share_of_atoms": 0.167, "formation_energy_eV_per_atom": -1.342, "structure_is_from": "the Materials Project"}], "energy_above_that_mixture_meV_per_atom": 9}, "structure": {"cell": {"a": 4.664, "b": 4.577, "c": 10.198, "alpha": 89.58, "beta": 82.39, "gamma": 89.53}, "sites": [["Ag", "1a", 0, 0, 0], ["Cu", "1h", 0.5, 0.5, 0.5], ["Cu", "2i", 0.0014, 1.0007, 0.6598], ["Cu", "2i", 0.4937, 0.4977, 0.1781], ["F", "2i", 0.2145, 0.8062, 0.5105], ["F", "2i", 0.2183, 0.8066, 0.1925], ["F", "2i", 0.2183, 0.7972, 0.8277], ["F", "2i", 0.2833, 0.3055, 0.3294], ["F", "2i", 0.2871, 0.3043, 0.6501], ["F", "2i", 0.306, 0.3271, 0.9803]], "relaxed_in": "r²SCAN+U (U = 3 eV on Cu)", "before_relaxation": {"source": "a guess, made by putting other elements into another crystal's structure, and relaxing or resizing it with learned potentials", "space_group": "P-1", "cell": {"a": 4.619, "b": 4.636, "c": 10.148, "alpha": 86.64, "beta": 85.22, "gamma": 87.42}, "sites": [["Ag", "1a", 0, 0, 0], ["Cu", "1h", 0.5, 0.5, 0.5], ["Cu", "2i", 0.0051, 0.9987, 0.6583], ["Cu", "2i", 0.4883, 0.4935, 0.184], ["F", "2i", 0.2033, 0.7934, 0.5061], ["F", "2i", 0.2043, 0.786, 0.2009], ["F", "2i", 0.2121, 0.7837, 0.81], ["F", "2i", 0.2894, 0.2885, 0.324], ["F", "2i", 0.2944, 0.2864, 0.6353], ["F", "2i", 0.3287, 0.3141, 0.9593]]}}, "notes_on_the_results": {"notes": ["Occupations of the d shells' natural orbitals, out of 1 for each spin, with U = 3 eV on Cu: Cu1, majority 1.00 × 2, 0.99 × 3 and minority 1.00 × 2, 0.99 × 2, 0.21; Cu2, majority 1.00 × 2, 0.99 × 3 and minority 1.00 × 2, 0.99 × 2, 0.21; Cu3, majority 1.00, 0.99 × 4 and minority 1.00 × 2, 0.99 × 2, 0.22.", "The electrons with a U may settle in several states, and this is the lowest that a search found in this cell.", "Whether the band gap is direct is left open, since the calculated cell, of 36 atoms, is nearly 6 copies of a smaller one, whose bands it folds together.", "The crystal has moments on Ag, which has no U, and in our tests on such compounds the gap in r²SCAN+U was typically a third of HSE06's."]}, "run_times": {"relaxation_and_ground_state": ["The learned potential PET-MAD, first guess at the structure, which DFT may not use (18 atoms): 11 s on 4 vCPUs (Intel Xeon).", "r²SCAN+U single point (18 atoms, 50 k-points, spin-polarised): 24 s on 16 vCPUs (AMD EPYC).", "r²SCAN+U search for the lowest filling of the orbitals, 2 runs (spin-polarised, light settings): 35 s (36 atoms, 8 k-points) and 2.7 min (18 atoms, 16 k-points) on 4 vCPUs (AMD EPYC).", "r²SCAN+U single point, 54 runs: from 7 s (18 atoms, 100 k-points, light settings) to 67 s (18 atoms, 192 k-points, spin-polarised) on 16 vCPUs, summing to 24 min.", "r²SCAN+U relaxation, 2 runs (18 atoms, spin-polarised): 61 s (192 k-points, 5 steps) and 75 s (168 k-points, 10 steps) on 16 vCPUs (AMD EPYC).", "r²SCAN+U single point with band energies, 3 runs (36 atoms, 96 k-points, spin-polarised): from 54 s (bands at 15 k-points) to 2.2 min (bands at 68 k-points) on 16 vCPUs, summing to 4.2 min.", "Together these used 8.4 vCPU-hours."]}}